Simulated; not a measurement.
{"formula": "Y3RuPt2InSn2", "space_group": "Amm2", "property": "plasma frequency and Fermi velocity", "method": {"name": "r²SCAN", "program": "The DFT code and BoltzTraP2 26.3.1", "known_error": "In our tests on 28 metals, its plasma frequencies missed the measured ones by 13% in the median and were mostly too high, most of all in the magnets Fe and FeSn, at 1.7 and 2.6 times the measured."}, "notes": ["BoltzTraP2 interpolated the bands from 195 irreducible k-points. The sums over the Fermi surface are at 300 K, without spin–orbit coupling. The plasma frequency is Drude's, unscreened. All electrons are taken to have one mean free path λ, which isn't calculated. Correlations that make electrons heavier are left out."], "values": {"plasma_frequency_eV": 3.26, "rms_fermi_velocity_1e5_m_per_s": 3.49, "resistivity_times_mean_free_path_1e-16_ohm_m2": 17.5, "lowest_plasma_frequency_eV": 2.72, "highest_plasma_frequency_eV": 3.91, "resistivity_times_mean_free_path_along_best_axis_1e-16_ohm_m2": 11.8, "resistivity_times_mean_free_path_along_worst_axis_1e-16_ohm_m2": 27.0}, "structure": {"cell": {"a": 3.802, "b": 13.245, "c": 7.655}, "sites": [["Y", "2a", 0, 0, 0], ["Y", "4d", 0, 0.2013, 0.3926], ["Ru", "2a", 0, 0, 0.6045], ["Pt", "4e", 0.5, 0.1672, 0.0942], ["In", "2b", 0.5, 0, 0.3352], ["Sn", "4e", 0.5, 0.1293, 0.7241]], "relaxed_in": "r²SCAN", "starting_structure": "a calculated one from the Open Quantum Materials Database"}, "ground_state": {"method": "r²SCAN", "program": "dft", "energy_above_hull_meV_per_atom": 0, "magnetic_order": "none"}, "notes_on_the_results": {"notes": ["The plasma frequency is 3.91 eV along a, 3.04 along c and 2.72 along b, with a root mean square of 3.26. On their own k-mesh, these sums have 0.72 states per eV and atom at the Fermi level.", "The resistivity times λ is 11.8 × 10⁻¹⁶ Ω m² along a, 20.1 along c and 27.0 along b, with a harmonic mean of 17.5."]}, "run_times": {"this_property": ["r²SCAN single point with band energies (9 atoms, 210 k-points, bands at 81 k-points): 33 s on 4 vCPUs (AMD EPYC).", "r²SCAN single point with band energies, 2 runs (9 atoms, 210 k-points): 19 s (bands at 195 k-points) and 25 s (bands at 320 k-points) on 16 vCPUs (AMD EPYC).", "BoltzTraP2, band interpolation and Boltzmann transport, 2 runs (9 atoms, 6 bands): 4 s (81 irreducible k-points) and 4 s (195 irreducible k-points) on 4 vCPUs (Intel Xeon).", "Together these used 14 vCPU-minutes."]}}